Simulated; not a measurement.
{"property": "cleavage", "host": "NiAl", "host_structure": "B2", "plane": "(2 1 0)", "series": ["The cleavage of B2 NiAl", "The cleavage of B2 crystals on (2 1 0)"], "definition": "The work of separation is the energy to part the crystal at a cut, per unit area, and so is the sum of the two new faces' energies. The rigid one moves the two sides apart with no atom relaxed, and the traction is its slope with the opening. The cut is the one with the lowest relaxed work that was found in the plane's own cell, and the lowest work also counts any wider cell that was searched. Griffith's toughness is the stress intensity at which a sharp mode-I crack on this plane releases the lowest work, by anisotropic elasticity in plane strain. It is given as a range over the directions of the crack's front. It leaves out lattice trapping and plastic flow, so a ductile metal's real toughness is far higher. The z axis is the plane's normal, so a slab's upper face is (2 1 0).", "method": "r²SCAN in VASP 6.6.1 (a patched build), on 24 atoms that are 15.4 Å thick, in a cell of 2.86 × 6.40 Å, with about 12.5 Å of vacuum once they're apart. The learned potential PET-MAD ranked 2 cuts of the plane's own cell, and searched the lowest for other forms, in 60 relaxations from shakes and bursts of heat. It searched 3 doubled cells likewise, for reconstructions and stepped cuts, in 1034 more. r²SCAN then relaxed the starts that are listed, and every value and structure here is DFT's. No atom was added or removed, and a reconstruction of a longer period would be missed. Proposed forms in which a layer peels off were left out, since in a metastable crystal they begin another phase. So were clean faces on which the search's heat or hard shakes had put an atom on another element's site, or sunk one metal below another, which takes diffusion. The slab's middle, with 6 of its atoms, was held as in the crystal. The rest was relaxed on 48 k-points, and the energy is on 108 k-points, with Methfessel–Paxton smearing of 0.2 eV and, where its faces differ, a dipole correction. A relaxation had that only if the slab has a gap and its two vacuum levels differ by over 1 eV. The closed cell has the same points in the plane, and its cut was opened by lengthening its third vector, with fewer points along that as it opens, which can move the curve's tail by up to 3% of the work. All values are from plane waves to 600 eV and the PAW datasets Ni_sv_GW and Al. Stresses were corrected for the basis's Pulay stress. Moments, parallel on each face, were tried on any d elements among the atoms that lose bonds. A magnetic state is given if it's over 4 meV lower, so where moments are just setting in, a traction can be too high by a few per cent of the peak. PBEsol, RPBE and r²SCAN+rVV10 repeated the key energies, and the traction at r²SCAN's peak, as single points on its structures, strained to their own lattices, but for r²SCAN+rVV10, which is on r²SCAN's. The other functionals had the starting moments of r²SCAN's magnetic states, and tried no others. Bader's charges are from critic2. Neighbours are listed out to 3.02 Å, or to 1.22 times the nearest one's distance if that is more, and gaps are those on the k-mesh. There is no spin–orbit coupling, zero-point motion or temperature.", "known_errors": "The main method missed its check against published measurements, most of them taken from abstracts or at second hand: Griffith's toughness was off by 64% (1.3 MPa√m) at the median of 12 measured planes of metallic crystals, and too low in 9, as plastic flow adds to the real one, and the order was right in 60% of the pairs whose measurements differ by over 30%. The plane of lowest toughness was one that is seen to cleave most readily in 36 of 47 crystals. In a sample of planes, a finer k-mesh or a thicker slab moved the work by under 1%, but by 3% where a face reconstructs deeply. Single points in a second code, our DFT code, on the same structures gave most works within 2%, and all within about 4%. With dispersion a slab still attracts its images: twice the vacuum raised such functionals' works by up to 0.013 J/m², which is 3% of a layered crystal's. A harder search of the wider cells was then added wherever a wider form competes, except in metallic elements, but such a plane may have a still lower one. The traction is that of the cut of the lowest rigid work, and on the learned potential another cut's peak is over 10% lower in 4% of planes.", "doubts": ["Some of these results are doubtful; see the notes after them."], "rigid_work_of_separation_J_per_m2": {"r2SCAN": 4.71, "PBEsol": 4.76, "RPBE": 3.82, "r2SCAN+rVV10": 5.22}, "relaxed_work_of_separation_J_per_m2": {"r2SCAN": 4.49, "PBEsol": 4.54, "RPBE": 3.64, "r2SCAN+rVV10": 4.99}, "agreement_on_the_lowest_work": "The methods span 1.35 J/m², or 31% of their mean size.", "peak_traction_GPa": {"r2SCAN": 28.2, "PBEsol": 26.9, "RPBE": 22.8, "r2SCAN+rVV10": 28.9}, "agreement_on_the_traction": "The methods span 6.1 GPa, or 23% of their mean size.", "opening_at_the_peak_r2SCAN_ang": 0.6, "Griffith_toughness_r2SCAN_MPa_sqrt_m": [0.97, 1.05], "stiffness_along_the_normal_r2SCAN_GPa": 292, "cut": {"bonds_broken_in_the_cell": "8 Ni–Al of 2.48 Å, 3 Al–Al of 2.86 Å, 3 Ni–Ni of 2.86 Å", "outermost_atoms": "1 Ni on the upper face and 1 Al on the lower", "gap_between_its_atomic_planes_ang": 0.64, "bonds_broken_per_nm2": 76.5, "rigid_work_per_broken_bond_r2SCAN_eV": 0.38}, "perfect_crystal_r2SCAN": {"space_group": "Pm-3m (221)", "conventional_cell_to_which_the_indices_refer": {"a_ang": 2.86}, "atoms": [{"element": "Al", "neighbours_ang": "8 Ni at 2.477, 6 Al at 2.860", "bader_charge_e": 1.86}, {"element": "Ni", "neighbours_ang": "8 Al at 2.477, 6 Ni at 2.860", "bader_charge_e": -1.86}]}, "rigid_opening_r2SCAN": {"columns": ["opening_ang", "energy_J_per_m2", "traction_GPa", "largest_moment_muB"], "rows": ["0 | 0.0 | 0.0 | –", "0.15 | 0.119 | 14.6 | –", "0.3 | 0.408 | 23.0 | –", "0.45 | 0.785 | 26.9 | –", "0.6 | 1.199 | 28.2 | –", "0.8 | 1.75 | 27.0 | –", "1.05 | 2.381 | 24.3 | –", "1.4 | 3.111 | 18.1 | –", "1.9 | 3.81 | 10.6 | –", "2.6 | 4.32 | 4.97 | –", "3.6 | 4.613 | 1.66 | –", "apart | 4.712 | – | 0.35"]}, "starts_on_the_coarser_mesh_r2SCAN": [{"start": "the rigid cut", "work_J_per_m2": 4.49, "ended": "as the one given"}, {"start": "a shake of the best", "work_J_per_m2": 4.49}], "relaxed_slab_r2SCAN": {"work_function_eV": {"upper_face": 4.58, "lower_face": 4.38}, "outermost_atoms_of_the_upper_face": [{"element": "Ni", "depth_ang": 0.0, "moved_outwards_ang": -0.16, "moved_sideways_ang": 0.02, "neighbours_ang": "2 Al at 2.353, 2 Al at 2.425, 1 Ni at 2.750, 1 Ni at 2.828, 2 Ni at 2.860", "bader_charge_e": -1.27}, {"element": "Al", "depth_ang": 0.42, "moved_outwards_ang": 0.06, "moved_sideways_ang": 0.02, "neighbours_ang": "2 Ni at 2.425, 2 Ni at 2.479, 2 Ni at 2.544, 2 Al at 2.860, 2 Al at 2.901", "bader_charge_e": 1.54}, {"element": "Ni", "depth_ang": 1.14, "moved_outwards_ang": -0.02, "moved_sideways_ang": 0.05, "neighbours_ang": "2 Al at 2.428, 2 Al at 2.469, 2 Al at 2.479, 2 Ni at 2.828, 2 Ni at 2.860, 1 Ni at 2.878", "bader_charge_e": -1.54}, {"element": "Al", "depth_ang": 1.74, "moved_outwards_ang": 0.01, "moved_sideways_ang": 0.05, "neighbours_ang": "2 Ni at 2.353, 2 Ni at 2.469, 2 Ni at 2.479, 2 Ni at 2.522, 1 Al at 2.812, 2 Al at 2.860, 2 Al at 2.901", "bader_charge_e": 1.85}, {"element": "Ni", "depth_ang": 2.43, "moved_outwards_ang": -0.03, "moved_sideways_ang": 0.01, "neighbours_ang": "2 Al at 2.451, 2 Al at 2.465, 2 Al at 2.522, 2 Al at 2.544, 1 Ni at 2.750, 2 Ni at 2.831, 1 Ni at 2.841, 2 Ni at 2.860", "bader_charge_e": -1.63}], "outermost_atoms_of_the_lower_face": [{"element": "Al", "depth_ang": 0.0, "moved_outwards_ang": -0.06, "moved_sideways_ang": 0.14, "neighbours_ang": "2 Ni at 2.368, 2 Ni at 2.444, 1 Al at 2.773, 2 Al at 2.860, 1 Al at 2.954", "bader_charge_e": 1.25}, {"element": "Ni", "depth_ang": 0.7, "moved_outwards_ang": -0.12, "moved_sideways_ang": 0.03, "neighbours_ang": "2 Al at 2.368, 2 Al at 2.410, 2 Al at 2.421, 1 Ni at 2.768, 1 Ni at 2.815, 2 Ni at 2.860", "bader_charge_e": -1.99}, {"element": "Al", "depth_ang": 1.12, "moved_outwards_ang": 0.1, "moved_sideways_ang": 0.04, "neighbours_ang": "2 Ni at 2.421, 2 Ni at 2.468, 2 Ni at 2.534, 2 Al at 2.860, 1 Al at 2.906, 2 Al at 2.953", "bader_charge_e": 1.6}, {"element": "Ni", "depth_ang": 1.79, "moved_outwards_ang": 0.06, "moved_sideways_ang": 0.06, "neighbours_ang": "2 Al at 2.444, 2 Al at 2.468, 2 Al at 2.494, 2 Al at 2.542, 2 Ni at 2.811, 2 Ni at 2.860, 1 Ni at 2.964", "bader_charge_e": -1.93}], "structure": {"cell_ang": [[2.86, 0.0, 0.0], [0.0, 6.396, 0.0], [0.0, 0.0, 27.2]], "atoms_ang": ["Al -1.430 -2.057 6.310", "Ni 0.000 2.587 7.010", "Al -1.430 0.678 7.426", "Ni 0.000 5.181 8.104", "Al -1.430 3.215 8.845", "Ni 0.000 7.650 9.437", "Al -1.430 5.754 10.065", "Ni 0.000 10.241 10.750", "Al -1.430 8.308 11.355", "Ni 0.000 12.792 12.007", "Al -1.430 10.873 12.646", "Ni 0.000 15.351 13.286", "Al -1.430 13.432 13.925", "Ni 0.000 17.909 14.565", "Al -1.430 15.990 15.205", "Ni 0.000 20.484 15.843", "Al -1.430 18.556 16.479", "Ni 0.000 23.038 17.111", "Al -1.430 21.105 17.789", "Ni 0.000 25.580 18.368", "Al -1.430 23.618 19.051", "Ni 0.000 28.095 19.659", "Al -1.430 26.202 20.378", "Ni 0.000 30.685 20.796"]}}, "notes_on_the_results": {"doubts": ["From either of two starts, a single point for PBEsol's value kept under half the moments of the state that it repeats, so it may be another magnetic state's.", "From either of two starts, a single point for RPBE's value kept under half the moments of the state that it repeats, so it may be another magnetic state's.", "r²SCAN gave the host's atoms at the faces moments of up to 0.35 μB, though the crystal isn't a magnet. It tends to overstate metals' magnetism."]}, "run_times": ["r²SCAN relaxation of the crystal, in VASP (2 atoms): 230 s on 16 vCPUs (AMD EPYC).", "a search of cuts and their faces on the learned potential PET-MAD (24 atoms): 197 s on 16 vCPUs (AMD EPYC).", "r²SCAN relaxation of a slab, in VASP (24 atoms): 1,567 s on 32 vCPUs (AMD EPYC).", "r²SCAN trial of moments, in VASP (24 atoms): 1,509 s on 32 vCPUs (AMD EPYC).", "r²SCAN relaxation of a slab, from a shake, in VASP (24 atoms): 3,177 s on 32 vCPUs (AMD EPYC).", "r²SCAN single point of the closed cell, in VASP (24 atoms): 832 s on 32 vCPUs (AMD EPYC).", "r²SCAN single point of a slab, in VASP, 2 runs (24 atoms): 831 to 4,102 s each on 32 vCPUs (AMD EPYC, Intel Xeon).", "r²SCAN single point of a partly opened cut, in VASP, 10 runs (24 atoms): 880 to 3,898 s each on 32 vCPUs (AMD EPYC, Intel Xeon).", "PBEsol relaxation of the crystal, in VASP (2 atoms): 21 s on 16 vCPUs (AMD EPYC).", "PBEsol single point of the closed cell, in VASP (24 atoms): 499 s on 32 vCPUs (AMD EPYC).", "PBEsol single point of a slab, in VASP, 3 runs (24 atoms): 699 to 2,035 s each on 32 vCPUs (AMD EPYC, Intel Xeon).", "PBEsol single point of a partly opened cut, in VASP (24 atoms): 666 s on 32 vCPUs (AMD EPYC).", "RPBE relaxation of the crystal, in VASP (2 atoms): 35 s on 16 vCPUs (AMD EPYC).", "RPBE single point of the closed cell, in VASP (24 atoms): 511 s on 32 vCPUs (AMD EPYC).", "RPBE single point of a slab, in VASP, 3 runs (24 atoms): 645 to 1,740 s each on 32 vCPUs (AMD EPYC, Intel Xeon).", "RPBE single point of a partly opened cut, in VASP (24 atoms): 577 s on 32 vCPUs (AMD EPYC).", "r²SCAN+rVV10 single point of the closed cell, in VASP (24 atoms): 689 s on 32 vCPUs (AMD EPYC).", "r²SCAN+rVV10 single point of a slab, in VASP, 2 runs (24 atoms): 865 to 3,242 s each on 32 vCPUs (AMD EPYC, Intel Xeon).", "r²SCAN+rVV10 single point of a partly opened cut, in VASP (24 atoms): 1,196 s on 32 vCPUs (AMD EPYC).", "a search of faces in a wider cell on the learned potential PET-MAD, 6 runs (48 atoms): 327 to 908 s each on 16 vCPUs (AMD EPYC, Intel Xeon).", "r²SCAN phonons and stiffness of the unstrained crystal, in VASP (32 atoms): 2,996 s on 32 vCPUs (AMD EPYC)."]}